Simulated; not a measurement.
{"property": "XPS core-level shifts at a defect", "host": "monoclinic HfO₂", "formula": "HfO2", "space_group": "P2_1/c", "defect": "Al on a site of Hf next to S on a site of O", "symbol": "Al_Hf–S_O(-1)", "charge": -1, "series": ["Core-level shifts of Al in monoclinic HfO₂", "Core-level shifts of S in monoclinic HfO₂", "Core-level shifts of the host's atoms around a guest on a site of Hf next to S on a site of O in monoclinic HfO₂"], "method": "Every value is calculated by DFT, and not measured, in the plane-wave PAW program VASP 6.6.1. The cell has 144 sites, on a lattice from r²SCAN in our DFT code, with one mean-value k-point, a cutoff of 410 eV and the PAW files Al_GW, Hf_sv_GW, O and S_GW. The start is the lowest state of this charge in an earlier search of many sites, shapes and spins, in r²SCAN and HSE06. Its relaxation is in the meta-GGA r²SCAN, as a closed shell. That state's bonds, charges and core levels are used to choose at most three atoms, within 5.5 Å of the defect. On that structure, r²SCAN, the screened hybrid HSE06 and the GGA PBEsol give each one's binding energy as the difference of two total energies (ΔSCF), without and with a whole core hole. Its electron leaves the cell, the valence electrons relax, and the atoms and the other core electrons are held. The hole has no spin, and there is no spin–orbit coupling. Such an energy holds a constant of the PAW file, so only its shift is given, from a reference in the same supercell. Our own code aligns each cell with the perfect one by its far atoms' core levels, and takes out the potential of a charged defect's images, as Kumagai and Oba's point charges (Phys. Rev. B 89, 195205) in the crystal's calculated static permittivity. Bader charges are from critic2, with the smooth valence density summed in the whole density's basins, so they can differ from all-electron ones. The warm-ups start from neutral atoms' density, which in a charged cell draws a harmless warning from VASP's mixer (BRMIX).", "definitions": "A positive shift is to a higher binding energy. It's that between two peaks of one sample, with one Fermi level, in the limit of few defects. A defect that moves the Fermi level also moves all the peaks together, which isn't counted. A charged defect's own potential is counted, with no screening by free carriers or by a nearby defect of the other sign. The initial-state part is from the Kohn–Sham core level in the ground state, and the screening part is the rest, which is negative where the electrons screen the hole better than at the reference. The final state is the one that an SCF with a closed shell reached, and there are no satellites, widths or intensities. Few atoms lie beside a dilute defect, so a shift doesn't show that its peak could be seen. A small v is a vacancy.", "lab_check": "This method missed its lab check, whose mark was a mean miss of 25%. On 36 shifts of a host's atom with one or two known bonds changed, r²SCAN's mean miss was 0.63 eV, or 56% of the measured shifts' mean size (59% in HSE06 and 52% in PBEsol). Of the 34 that were measured at 0.3 eV or more, it gave 33 the right sign and 1 almost no shift, but it gave the smaller shift of Si–H in silicon the wrong sign. All are lines of O, C, Si, Ge or As, so no metal's line was checked, and none was measured at a lone defect in a bulk crystal. They are of the same bond at a surface, at an interface or in a film, where its strain, screening and charge differ. Our shift was too large in 13 of the 14 where our defect was charged (mostly O–H), and too small in 15 of the 22 where it was neutral. On 6 shifts between two forms of a guest, mostly in heavily doped or implanted samples, r²SCAN's mean miss was 2.55 eV (89%), with every sign right. Most of that miss is from two shifts in SiO₂ between forms of opposite charge, which it made about 2.5 times too large.", "known_error": "In our tests in r²SCAN, a cell about twice as large moved 35 shifts at 16 charged defects by a mean 0.02 eV (1.5% of their mean size) and at most 0.08, and 12 shifts at 6 neutral ones by a mean 0.04 eV (6%) and at most 0.15, at a deep defect in silicon. A cutoff of 600 eV with harder PAW files for the light elements moved 20 shifts by a mean 0.01 eV (0.7%). Like atoms' core levels in the perfect cells differ by up to 0.04 eV, and mostly by under 0.01, so a shift of under 0.1 eV means little. Searching 61 defects again, with three times the random moves, found a lower state at 7 of their 183 stable charges (4%).", "notes": ["A list of an atom's neighbours stops at twelve or fourteen, and may skip mere contacts, so more atoms can lie within its range of lengths.", "In our tests on a few gas molecules, the frozen core of this PAW file for Al put two Al 2p shifts a mean 0.15 eV (12%) off all-electron ΔSCF's in PySCF.", "In our tests on a few gas molecules, the frozen core of this PAW file for S made S 2p shifts about 6% larger than all-electron ΔSCF's in PySCF.", "In our tests on a few gas molecules, this PAW file for Hf, with its frozen core, made Hf 4f shifts from the HfO₂ molecule's line about 0.3 eV (19%) larger than all-electron ΔSCF's in PySCF."], "lines": [{"line": "Al 2p", "atom": "Al1", "which": "the defect's own Al", "neighbours_in_r²SCAN": "4 O at 1.80 to 1.99 Å and 1 S at 2.24 Å", "Bader_charge_in_r²SCAN_e": 2.48, "against": "the line of Al_Hf(-1) in the same crystal", "shift_eV": {"r²SCAN": -0.76, "HSE06": -0.77, "PBEsol": -0.7}, "agreement_between_methods": "The three methods agree on the sign. They span 0.07 eV, or 9% of their mean size.", "parts_in_r²SCAN_eV": {"initial_state": -0.64, "screening": -0.12}, "alignment_and_images_included_in_r²SCAN_eV": 0.08, "reference_sites_in_r²SCAN": [{"neighbours": "6 O at 1.85 to 2.12 Å", "Bader_charge_e": 2.52}]}, {"line": "S 2p", "atom": "S2", "which": "the defect's own S", "neighbours_in_r²SCAN": "1 Al at 2.24 Å, 3 Hf at 2.48 to 2.54 Å and 5 O at 2.72 to 2.85 Å", "Bader_charge_in_r²SCAN_e": -1.23, "against": "the line of S_O(0) in the same crystal", "shift_eV": {"r²SCAN": 0.12, "HSE06": 0.11, "PBEsol": 0.11}, "agreement_between_methods": "The three methods agree on the sign. They span 0.01 eV, or 9% of their mean size.", "parts_in_r²SCAN_eV": {"initial_state": 0.02, "screening": 0.1}, "alignment_and_images_included_in_r²SCAN_eV": -0.26, "reference_sites_in_r²SCAN": [{"neighbours": "5 Hf at 2.37 to 3.18 Å and 8 O at 2.68 to 3.00 Å", "Bader_charge_e": -1.11}]}, {"line": "Hf 4f", "atom": "Hf7", "which": "the Hf whose bonds the defect changes most, or one of several such, which is on or near a site of its own, 2.5 Å from the nearest part of the defect", "neighbours_in_r²SCAN": "6 O at 2.02 to 2.25 Å and 1 S at 2.48 Å", "Bader_charge_in_r²SCAN_e": 2.58, "against": "the line of Hf in the perfect crystal", "shift_eV": {"r²SCAN": -0.61, "HSE06": -0.63, "PBEsol": -0.58}, "agreement_between_methods": "The three methods agree on the sign. They span 0.05 eV, or 8% of their mean size.", "parts_in_r²SCAN_eV": {"initial_state": -0.49, "screening": -0.12}, "alignment_and_images_included_in_r²SCAN_eV": -0.17, "reference_sites_in_r²SCAN": [{"neighbours": "7 O at 2.04 to 2.25 Å", "Bader_charge_e": 2.65}]}], "structure_in_r²SCAN": {"shape": "One Al lies 0.51 Å from a 7-fold site of Hf, with 4 O at 1.80 to 1.99 Å and 1 S at 2.24 Å. One S lies 0.40 Å from a 4-fold site of O, with 1 Al at 2.24 Å, 3 Hf at 2.48 to 2.54 Å and 8 O at 2.72 to 3.09 Å. Those two atoms are 2.24 Å apart. The site of O that holds S is of kind 1 of 2, which has 4 Hf at 2.14 to 2.25 Å in the perfect crystal.", "largest_force_eV_per_Å": 0.02, "triplet_above_the_closed_shell_at_this_structure_and_k_point_eV": 4.36, "nearest_and_most_shifted_atoms": {"columns": "atom, x, y and z (Å from the defect's middle), Bader charge (e), and initial-state shift (eV; Al 2p, Hf 4f, O 1s and S 2p) from its own site in the perfect crystal, or for one of the defect's own atoms from its reference", "rows": ["Al1 0.387 0.689 0.794 +2.48 -0.64", "S2 -0.387 -0.689 -0.794 -1.23 +0.02", "O3 0.883 1.158 2.454 -1.41 -0.25", "O4 1.139 1.996 -0.189 -1.43 -0.29", "O5 1.820 -0.545 0.827 -1.39 -0.37", "O6 -1.326 1.523 1.377 -1.45 -0.37", "Hf7 -1.803 0.138 -2.648 +2.58 -0.49", "Hf8 -2.217 -2.122 0.116 +2.58 -0.33", "Hf9 0.517 -2.599 -2.203 +2.58 -0.25", "O10 -1.157 -1.207 1.804 -1.31 -0.65", "O11 -1.307 1.795 -1.432 -1.29 -1.01", "O12 -2.903 -1.445 -1.845 -1.31 -0.27", "O13 -0.188 -1.112 -3.601 -1.36 -0.27", "Hf14 2.565 0.011 2.699 +2.63 -0.34", "O15 2.258 -1.521 -1.894 -1.29 -0.16", "O16 -1.071 -3.641 -1.177 -1.36 -0.15", "Hf17 -0.390 -2.570 3.111 +2.63 -0.38", "O18 -3.013 3.832 -1.803 -1.29 -0.33"]}, "references": {"Al_Hf(-1)": "One Al lies on a 7-fold site of Hf, with 6 O at 1.85 to 2.12 Å.", "S_O(0)": "One S lies 0.70 Å from a 3-fold site of O, with 4 Hf at 2.37 to 3.05 Å and 8 O at 2.68 to 3.00 Å. The site of O that holds S is of kind 2 of 2, which has 3 Hf at 2.04 to 2.14 Å in the perfect crystal."}, "primitive_cell_Å": ["5.1136 0.0000 -0.0068", "0.0000 5.1816 0.0000", "-0.8647 0.0000 5.2237"], "supercell_matrix": [[-1, 2, -1], [1, 2, 1], [2, -1, -1]], "nearest_image_Å": 12.4}, "run_times": ["r²SCAN relaxation in VASP, with core levels and a triplet's single point, 3 runs (144 atoms): 535 to 714 s each on 16 vCPUs (AMD EPYC).", "r²SCAN relaxation of the perfect cell in VASP, with core levels and Bader charges (144 atoms): 341 s on 16 vCPUs (AMD EPYC).", "r²SCAN single point in VASP, and its Bader charges in critic2, 4 runs (144 atoms): 180 to 374 s each on 16 vCPUs (AMD EPYC, Intel Xeon).", "r²SCAN single points without a core hole and with each, in VASP, from a semilocal warm-up, 5 runs (144 atoms): 285 to 943 s each on 16 vCPUs (AMD EPYC, Intel Xeon).", "HSE06 single point without a core hole, in VASP, from a semilocal warm-up, 4 runs (144 atoms): 1,096 to 2,217 s each on 16 vCPUs (AMD EPYC, Intel Xeon).", "HSE06 single point with a core hole, in VASP, from a semilocal warm-up, 8 runs (144 atoms): 1,254 to 1,908 s each on 16 vCPUs (AMD EPYC, Intel Xeon).", "PBEsol single points without a core hole and with each, in VASP, from a semilocal warm-up, 5 runs (144 atoms): 185 to 657 s each on 16 vCPUs (AMD EPYC, Intel Xeon).", "PBEsol single point without a core hole, in VASP, from a semilocal warm-up (144 atoms): 222 s on 16 vCPUs (AMD EPYC)."]}